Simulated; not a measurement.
{"formula": "HoErO2Se", "space_group": "P2_1/m", "property": "effective masses", "method": {"name": "r²SCAN without spin–orbit coupling or phonons, as the bare bands' conductivity masses, averaged over each edge's carriers at 300 K", "program": "Our DFT code and BoltzTraP2 26.3.1", "known_error": "We have no test with 4f electrons in the core, and in our tests against HSE06 with spin–orbit coupling, r²SCAN's mean masses were 8% off for the electrons of 12 semiconductors and 13% off for the holes of nine, which were mostly too light."}, "notes": ["A carrier's mass is the harmonic mean over directions.", "The distance to the next band is the least at one k-point, among the states within 0.1 eV of the edge.", "Real 4f levels, which are left out, can lie within the gap, and then take the place of a band edge.", "Coordinates of k are in the reciprocal axes of the conventional cell.", "The remaining notes are on the crystal's structure and ground state.", "Ho and Er are calculated as trivalent, with their 4f electrons held in the core, so those moments and levels are left out. Their PAW files are pslibrary's, regenerated with an added f projector that was set by agreement with VASP.", "The gap in r²SCAN is usually too narrow, but the 4f levels that are left out, above all Pr's and Tb's, can really lie inside a wide gap, and make the real one narrower still."], "caution": "Some of these results are doubtful; see the notes after them.", "structure": {"cell": {"a": 6.376, "b": 3.953, "c": 7.473, "beta": 106.95}, "sites": [["Ho", "2e", 0.1799, 0.25, 0.4237], ["Er", "2e", 0.1764, 0.25, 0.9157], ["O", "2e", 0.9796, 0.25, 0.6232], ["O", "2e", 0.9884, 0.25, 0.1192], ["Se", "2e", 0.5456, 0.25, 0.2599]], "relaxed_in": "r²SCAN", "starting_structure": "a calculated one from the Alexandria database"}, "values": {"electron_mass_mₑ": 0.77, "electron_masses_by_direction_mₑ": {"at 16° from c": 0.5, "along b": 0.96, "at 16° from the normal to the bc plane": 1.2}, "electron_density_of_states_mass_mₑ": 1.3, "effective_density_of_conduction_states_at_300_K_per_cm3": 3.7e+19, "conduction_bottom_at": "near k = (0.5, 0.45, −0.5)", "distance_to_the_next_conduction_band_eV": 0.0, "hole_mass_mₑ": 0.83, "hole_masses_by_direction_mₑ": {"along b": 0.32, "at 15° from the normal to the ab plane": 3.4, "at 15° from a": 6.7}, "hole_density_of_states_mass_mₑ": 2.6, "effective_density_of_valence_states_at_300_K_per_cm3": 1e+20, "valence_top_at": "near k = (0.27, 0, −0.22)", "distance_to_the_next_valence_band_eV": 0.09}, "ground_state": {"method": "r²SCAN", "program": "our DFT code", "energy_above_hull_meV_per_atom": 1, "magnetic_order_without_4f_moments": "none"}, "notes_on_the_results": {"notes": ["HSE06 puts the conduction bottom at zone-boundary point k = (0.5, 0, 0), so the electrons' masses may differ from these."]}, "run_times": {"this_property": ["Our DFT code, r²SCAN single point with band energies, 2 runs (10 atoms, 50 k-points): 17 s (bands at 1 k-point) and 35 s (bands at 84 k-points) on 4 vCPUs (Intel Xeon).", "Our DFT code, r²SCAN single point with band energies, 4 runs (10 atoms, 50 k-points): from 5 s to 16 s (both of those: bands at 320 k-points) on 16 vCPUs, summing to 45 s.", "BoltzTraP2, band interpolation and Boltzmann transport (10 atoms, 5 bands, 572 irreducible k-points): 6 s on 4 vCPUs (AMD EPYC).", "Together these used 16 vCPU-minutes."]}}